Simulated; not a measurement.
{"formula": "TmPdSn", "space_group": "Pnma", "property": "electric field gradients and quadrupole couplings", "method": {"name": "r²SCAN", "program": "our DFT code", "known_error": "In our tests on 74 crystals, 83 quadrupole couplings of various elements lay typically 10% from the measured ones, and within 25% four times in five, though small ones can be far off."}, "notes": ["The gradients are for atoms at rest. Vzz is the tensor's principal value of largest size. A coupling is the size of eQVzz/h, for the isotope's tabulated quadrupole moment Q (Stone, IAEA, INDC(NDS)-0833, 2021).", "Spin–orbit coupling is left out, which can move the gradients at and beside Sn. In our tests it moved some heavy elements' by next to nothing, and Bi's in Bi₂Se₃ by over half.", "The gradient at Pd is what is left of large parts that cancel. In our repeats of gradients over 0.3 × 10²¹ V/m² that passed our other checks, our DFT code's and VASP's sizes differed by over a quarter at 3 of 36 sites of Pd and 12 of 55 of Pt.", "In our tests on five metals of lanthanides with 4f in the core, each relaxed in both codes, our DFT code's and VASP's gradients at atoms other than the lanthanide and Pt differed by up to a quarter, and small ones and their asymmetries by more.", "Any hyperfine field from the 4f moments of Tm is left out.", "The remaining notes are on the crystal's structure and ground state.", "Tm is calculated as trivalent, with its 4f electrons held in the core, so their moment and levels are left out. Its PAW file is pslibrary's, regenerated with an added f projector that was set by agreement with VASP.", "The ground state's values with spin–orbit coupling are our DFT code's without it, plus the changes that VASP finds in r²SCAN, since our DFT code can't add it with our PAW files that hold 4f electrons in the core."], "caution": "Some of these results are doubtful; see the notes after them.", "structure": {"cell": {"a": 7.079, "b": 4.588, "c": 7.876}, "sites": [["Tm", "4c", 0.009, 0.25, 0.2084], ["Pd", "4c", 0.2956, 0.25, 0.9173], ["Sn", "4c", 0.1982, 0.25, 0.5885]], "relaxed_in": "r²SCAN", "starting_structure": "a calculated one from the Open Quantum Materials Database"}, "values": {"sites": {"Tm": {"Vzz_1e21_V_per_m2": null}, "Pd": {"Vzz_1e21_V_per_m2": 4.73, "asymmetry": 0.21, "Vzz_axis": "along a (towards a neighbouring Sn)", "isotope": "105Pd", "quadrupole_coupling_size_MHz": 75.5, "highest_NQR_line_MHz": 22.5}, "Sn": {"Vzz_1e21_V_per_m2": 12.1, "asymmetry": 0.03}}}, "ground_state": {"method": "r²SCAN", "program": "our DFT code", "energy_above_hull_meV_per_atom": 15, "magnetic_order_without_4f_moments": "none"}, "notes_on_the_results": {"notes": ["In 10²¹ V/m², Vzz comes out as −2.77 (asymmetry 0.16) at Tm. That isn't given as a value, since the 4f electrons are frozen as a round shell, which leaves out their own gradient.", "By Löwdin's projections, Pd's d orbitals hold 9.30 electrons, and dxy + dx²−y² − (dxz + dyz)/2 − dz² is −0.04, with z along the axis of Vzz. These counts move charge from anions to cations, so they compare only between sites with like neighbours, and to about 0.03 electron. A positive imbalance makes Vzz more positive, but uneven p orbitals, which aren't counted, often outweigh it.", "At Sn, a coarser mesh of k-points may change the gradient by up to a quarter, or by 0.04 × 10²¹ V/m² where it is small.", "The remaining notes are on the crystal's structure and ground state.", "The crystal lies 15 meV per atom above another structure of this formula, one from the Materials Project in space group P-62m."]}, "run_times": {"this_property": ["Our DFT code, r²SCAN single point with electric field gradients, 2 runs (12 atoms): 11 s (360 k-points) and 21 s (756 k-points) on 16 vCPUs (AMD EPYC).", "Our DFT code, r²SCAN single point (12 atoms, 360 k-points): 18 s on 16 vCPUs (AMD EPYC).", "Together these used 13 vCPU-minutes."]}}